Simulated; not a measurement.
{"formula": "TaNb6Pd", "space_group": "Pm-3", "property": "plasma frequency and Fermi velocity", "method": {"name": "r²SCAN", "program": "The DFT code and BoltzTraP2 26.3.1", "known_error": "In our tests on 28 metals, its plasma frequencies missed the measured ones by 13% in the median and were mostly too high, most of all in the magnets Fe and FeSn, at 1.7 and 2.6 times the measured."}, "notes": ["BoltzTraP2 interpolated the bands from 4255 irreducible k-points. The sums over the Fermi surface are at 300 K, without spin–orbit coupling. The plasma frequency is Drude's, unscreened. All electrons are taken to have one mean free path λ, which isn't calculated. Correlations that make electrons heavier are left out."], "structure": {"cell": {"a": 5.229}, "sites": [["Ta", "1a", 0, 0, 0], ["Nb", "6f", 0.2498, 0, 0.5], ["Pd", "1b", 0.5, 0.5, 0.5]], "relaxed_in": "r²SCAN", "starting_structure": "a calculated one from the Alexandria database"}, "values": {"plasma_frequency_eV": 3.37, "rms_fermi_velocity_1e5_m_per_s": 2.24, "resistivity_times_mean_free_path_1e-16_ohm_m2": 11.1}, "ground_state": {"method": "r²SCAN", "program": "dft", "energy_above_hull_meV_per_atom": 48, "magnetic_order": "none"}, "notes_on_the_results": {"notes": ["On their own k-mesh, these sums have 1.55 states per eV and atom at the Fermi level."]}, "run_times": {"this_property": ["r²SCAN single point with band energies, 2 runs (8 atoms, 432 k-points): 15 s (bands at 38 k-points) and 25 s (bands at 90 k-points) on 4 vCPUs (Intel Xeon).", "r²SCAN single point with band energies, 11 runs (8 atoms, 432 k-points): from 8 s (bands at 320 k-points) to 28 s (bands at 1,418 k-points) on 16 vCPUs, summing to 2.7 min.", "BoltzTraP2, band interpolation and Boltzmann transport, 5 runs (8 atoms, 8 bands): from 3 s (38 irreducible k-points) to 20 s (1,482 irreducible k-points) on 4 vCPUs (Intel Xeon), summing to 40 s.", "BoltzTraP2, band interpolation and Boltzmann transport (8 atoms, 8 bands, 4,255 irreducible k-points): 2.1 min on 32 vCPUs (AMD EPYC).", "Together these used 2.0 vCPU-hours."]}}